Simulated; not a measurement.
{"formula": "Th7Rh3", "space_group": "P6_3mc", "property": "relaxed structure and ground state", "method": {"name": "r²SCAN0", "program": "dft", "in_general": "The crystal is relaxed with density functional theory in a plane-wave PAW code, using r²SCAN0, a hybrid of r²SCAN with a quarter of exact exchange, with spin. DFT starts from a learned potential's guess (PET-MAD or PET-OMat) where that lies near the starting structure, and from the starting structure too where the guess goes far. A few collinear magnetic orders are tried wherever a moment survives, and the relaxation keeps the starting symmetry unless such an order lowers it. All this is at 0 K, for perfectly ordered crystals, without zero-point energy, spin–orbit coupling, a Hubbard U or long-range dispersion forces. Here r²SCAN relaxes each crystal first and searches its magnetic orders. r²SCAN0 then relaxes it again on a coarser k-mesh, and its energy is corrected to the usual mesh by the change that r²SCAN shows between the two. In HSE06, where we tested it, that leaves an error of about 2 meV per atom in an insulator, and up to 20 in a metal. Where both functionals give a crystal no moments and a gap of over 0.15 eV, and r²SCAN shows that the coarser mesh displaces its structure, that is corrected in the same way."}, "notes": ["Thorium has no stable isotope, so this crystal is radioactive.", "r²SCAN0 began from r²SCAN's result, and ran on a coarser k-mesh. Its energy is corrected to the usual mesh by the change that r²SCAN shows between the two, which in a metal leaves it uncertain by 5 to 20 meV per atom."], "structure": {"cell": {"a": 9.981, "c": 6.326}, "sites": [["Th", "2b", "1/3", "2/3", 0], ["Th", "6c", 0.1273, 0.8727, 0.1581], ["Th", "6c", 0.4596, 0.5404, 0.4612], ["Rh", "6c", 0.1831, 0.8169, 0.7027]], "relaxed_in": "r²SCAN0", "starting_structure": "a measured one from the Crystallography Open Database", "before_relaxation": {"space_group": "P6_3mc", "cell": {"a": 10.028, "c": 6.293}, "sites": [["Th", "2b", "1/3", "2/3", 0], ["Th", "6c", 0.126, 0.874, 0.19], ["Th", "6c", 0.456, 0.544, 0.47], ["Rh", "6c", 0.185, 0.815, 0.75]]}}, "values": {"volume_Å3_per_atom": 27.29, "density_g_per_cm3": 11.76, "formation_energy_eV_per_atom": -0.772, "band_gap_eV": 0.0, "magnetic_order": "none"}, "measured": ["Measured at an unlisted temperature: a = 10.028 Å and c = 6.293 Å (Ferro and Rambaldi, Acta Crystallographica 14, 1094, 1961; COD 2310902). The relaxed volume is 0.4% smaller. In the measured cell, the relaxed fractional coordinates put every atom within 0.17 Å of its measured place. One Th atom's 3 nearest Rh in the measured crystal lie at a mean of 3.02 Å, and in the relaxed one the same atoms lie at a mean of 3.21 Å. Either the calculation or the measurement may be at fault, since published coordinates are often much less sure than the cell."], "notes_on_the_results": {"notes": ["Relaxed Th₇Rh₃: space group P6_3mc, 20 atoms in the primitive cell, 27.29 Å³ per atom, 11.76 g/cm³", "Neighbours: Th1 has 3 Rh at 3.21 Å and 9 Th (3 at 3.59, 3 at 3.64 and 3 at 3.70 Å). Th2 has 4 Rh (2 at 2.82, 1 at 3.04 and 1 at 3.58 Å) and 11 Th at 3.65 to 3.85 Å. Th3 has 4 Rh (2 at 2.86 and 2 at 3.60 Å, the nearest two 104° apart) and 10 Th at 3.46 to 3.78 Å. Rh has 9 Th at 2.82 to 3.60 Å.", "Formation energy: −0.772 eV per atom, from fcc Th (space group Fm-3m) and fcc Rh (space group Fm-3m).", "Magnetism: no moments. No lower state with moments came from a search in r²SCAN, or from a start with high spins in r²SCAN0.", "r²SCAN had relaxed the crystal to 27.29 Å³ per atom.", "Band gap (r²SCAN0): none, so it is a metal."]}, "run_times": {"this_calculation": ["r²SCAN single point, 3 runs (20 atoms): from 24 s (16 k-points) to 2.5 min (36 k-points, spin-polarised) on 4 vCPUs (AMD EPYC), summing to 3.5 min.", "r²SCAN single point, 11 runs (20 atoms): from 22 s (200 k-points) to 2.0 min (96 k-points, spin-polarised, light settings) on 16 vCPUs, summing to 11 min.", "r²SCAN relaxation (20 atoms, 96 k-points, 7 steps): 51 s on 16 vCPUs (AMD EPYC).", "r²SCAN0 single point, 3 runs (20 atoms, 16 k-points): from 5.3 min to 12 min (spin-polarised) on 16 vCPUs (AMD EPYC), summing to 28 min.", "r²SCAN0 relaxation (20 atoms, 16 k-points, 8 steps): 19 min on 16 vCPUs (AMD EPYC).", "Together these used 16 vCPU-hours."]}}